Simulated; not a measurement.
{"formula": "TbDyNBrCl2", "space_group": "C2/m", "property": "band gap", "method": {"name": "HSE06, without phonons or spin–orbit coupling", "program": "our DFT code", "known_error": "In our tests on six semiconductors with 4f electrons in the core, HSE06's gap was narrower than the measured one, mostly an edge of absorption, by 0.35 eV on average and by up to 0.6."}, "notes": ["Real 4f levels can lie within the gap, and absorb light below it.", "Coordinates of k are in the reciprocal axes of the conventional cell.", "The remaining notes are on the crystal's structure and ground state.", "Tb and Dy are calculated as trivalent, with their 4f electrons held in the core, so those moments and levels are left out. Their PAW files are pslibrary's, regenerated with an added f projector that was set by agreement with VASP."], "caution": "The crystal's structure or ground state is in some doubt; see the notes after the results.", "structure": {"cell": {"a": 15.795, "b": 3.833, "c": 10.315, "beta": 118.92}, "sites": [["Tb", "4i", 0.1362, 0, 0.2949], ["Dy", "4i", 0.4136, 0, 0.0496], ["N", "4i", 0.426, 0, 0.8426], ["Br", "4i", 0.0538, 0, 0.7224], ["Cl", "4i", 0.2206, 0, 0.1085], ["Cl", "4i", 0.3338, 0, 0.4797]], "relaxed_in": "r²SCAN+rVV10", "starting_structure": "a calculated one from the Open Quantum Materials Database"}, "values": {"band_gap_eV": 2.81, "gap_type": "indirect", "valence_top_at": "zone-boundary point k = (0.5, 0.5, 0)", "conduction_bottom_at": "zone-boundary point k = (1, 0, 0)", "least_direct_gap_eV": 3.51, "least_direct_gap_at": "zone-boundary point k = (1, 0, 0)"}, "ground_state": {"method": "r²SCAN+rVV10", "program": "our DFT code", "energy_above_hull_meV_per_atom": 5, "band_gap_eV": 2.08, "magnetic_order_without_4f_moments": "none"}, "notes_on_the_results": {"notes": ["The remaining notes are on the crystal's structure and ground state.", "The crystal's strongest bonds, judged by their lengths, formed layers before its relaxation, and now form a three-dimensional network."]}, "run_times": {"this_property": ["Our DFT code, HSE06 single point with band energies (12 atoms, 36 k-points, bands at 3 k-points): 2.9 min on 16 vCPUs (Intel Xeon)."]}}